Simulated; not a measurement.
{"formula": "GdZnIn", "space_group": "P6_3/mmc", "property": "surface energy and work function", "of": {"face": "(0 0 0 1)", "terminations": ["ZnIn, with Gd at 1.81 Å beneath it as cut", "Gd, with ZnIn at 1.82 Å beneath it as cut"]}, "method": {"name": "r²SCAN on a slab", "program": "dft", "known_error": "In our r²SCAN tests on four faces of Fe and Ni, work functions were 0.25 to 1.0 eV too low, and Fe's mean surface energy matched measurement; other magnets' are untested."}, "notes": ["The slab was started in the crystal's magnetic order, and no other was tried at the face.", "The surface stress is rough: in our test on one face of a metal, it went from 0.8 to 1.9 N/m with the mesh and the thickness.", "The moments are sizes, for each element's outermost atoms, however deep those lie. Each is within a sphere whose radius is about 0.4 of its atom's shortest bond, so a change in that bond at the face changes the value by that alone.", "The cut breaks 15.8 Gd–In (3.25 Å), 15.8 Gd–Zn (3.25 Å) and 5.3 Gd–Gd (3.63 Å) bonds per nm², for the two new faces together.", "The slab's two sides differ, so its energy and stress are their means, and any pair of numbers is in the order of the terminations.", "The slab is bare and stoichiometric. A learned potential (PET-OMat, with Tb for Gd) chose its cut and starting positions, from which r²SCAN relaxed it, with its middle held. A reconstruction may have been missed, and no other thickness was tried.", "The remaining notes are on the crystal's structure and ground state.", "A real form can lie above another if it is made at high pressure or temperature. DFT can also misrank two forms, as r²SCAN puts rutile above anatase, and hcp Co above bcc.", "r²SCAN can choose the wrong magnetic order in a metal."], "caution": "Some of these results are doubtful; see the notes after them.", "structure": {"cell": {"a": 4.678, "c": 7.257}, "sites": [["Gd", "2a", 0, 0, 0], ["Zn", "2c", "1/3", "2/3", 0.25], ["In", "2d", "1/3", "2/3", 0.75]], "relaxed_in": "r²SCAN", "starting_structure": "a calculated one from the Materials Project", "slab": {"atoms": 12, "thickness_A": 14.5, "surface_cell": {"a": 4.68, "b": 4.68, "gamma": 120.0}}}, "values": {"mean_surface_energy_J_per_m2": 1.07, "work_function_eV": [4.24, 2.88], "mean_tensile_surface_stress_averaged_over_directions_N_per_m": 0.4, "outer_atoms_move_out_from_slab_middle_A": [{"Zn": -0.36, "In": -0.12}, {"Gd": -0.09}], "moment_within_spheres_of_topmost_atoms_μB": [{"Gd": 7.18}, {"Gd": 7.4}], "their_moment_within_spheres_in_the_crystal_μB": [{"Gd": 7.28}, {"Gd": 7.28}]}, "ground_state": {"method": "r²SCAN", "program": "dft", "energy_above_hull_meV_per_atom": 30, "magnetic_order": "ferromagnetic"}, "notes_on_the_results": {"notes": ["Relaxed in a learned potential, the crystal itself gains a little by distorting, which may have lowered this surface energy by up to 0.09 J/m².", "Another cut of this face gives 1.16 J/m².", "The remaining notes are on the crystal's structure and ground state.", "The crystal lies 30 meV per atom above another structure of this formula, one from OQMD in space group P6_3mc."]}, "run_times": {"this_property": ["The learned potential PET-OMat, first guess at the structure, which DFT may not use (6 atoms): 9 s on 4 vCPUs (AMD EPYC).", "The learned potential PET-OMat, screening and relaxations of candidate slabs, 3 runs (at most 96 atoms): from 30 s (1 face) to 3.5 min (13 faces) on 16 vCPUs (AMD EPYC), summing to 4.7 min.", "r²SCAN relaxation in a fixed cell, 5 runs (spin-polarised, cell with vacuum): from 27 s (12 atoms, 64 k-points, 5 steps) to 95 s (36 atoms, 20 k-points, 4 steps) on 16 vCPUs (AMD EPYC), summing to 5.1 min.", "r²SCAN single point, 7 runs (spin-polarised): from 32 s (12 atoms, 144 k-points, cell with vacuum) to 2.5 min (36 atoms, 48 k-points, cell with vacuum) on 16 vCPUs (AMD EPYC), summing to 7.6 min.", "r²SCAN single point, 3 runs (6 atoms, spin-polarised): from 17 s (1,296 k-points) to 66 s (1,536 k-points) on 4 vCPUs (AMD EPYC), summing to 2.3 min.", "Together these used 4.8 vCPU-hours.", "These runs were for 5 cuts of its faces together."]}}